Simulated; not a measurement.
{"formula": "Tl2SrPbO6", "space_group": "R3", "property": "effective masses", "method": {"name": "r²SCAN without spin–orbit coupling or phonons, as the bare bands' conductivity masses, averaged over each edge's carriers at 300 K", "program": "The DFT code and BoltzTraP2 26.3.1"}, "notes": ["A carrier's mass is the harmonic mean over directions.", "The distance to the next band is the least at one k-point, among the states within 0.1 eV of the edge.", "Spin–orbit coupling on its heavy atoms can change the masses markedly.", "Coordinates of k are in the reciprocal axes of the conventional cell."], "caution": "Some of these results are doubtful; see the notes after them.", "structure": {"cell": {"a": 5.851, "c": 15.316}, "sites": [["Tl", "3a", 0, 0, 0], ["Tl", "3a", 0, 0, 0.4953], ["Sr", "3a", 0, 0, 0.223], ["Pb", "3a", 0, 0, 0.7084], ["O", "9b", 0.0243, 0.3494, 0.7694], ["O", "9b", 0.0344, 0.742, 0.6097]], "relaxed_in": "r²SCAN", "starting_structure": "a calculated one from the Alexandria database"}, "values": {"electron_mass_mₑ": 0.2, "electron_masses_by_direction_mₑ": {"in the ab plane": 0.2, "along c": 0.21}, "electron_density_of_states_mass_mₑ": 0.19, "effective_density_of_conduction_states_at_300_K_per_cm3": 2.1e+18, "conduction_bottom_at": "Γ", "distance_to_the_next_conduction_band_eV": 3.68, "hole_mass_mₑ": 7.8, "hole_masses_by_direction_mₑ": {"in the ab plane": 9.3, "along c": 5.9}, "hole_density_of_states_mass_mₑ": 18, "effective_density_of_valence_states_at_300_K_per_cm3": 1.9e+21, "valence_top_at": "near k = (0, 0, 0.3)", "distance_to_the_next_valence_band_eV": 0.0}, "ground_state": {"method": "r²SCAN", "program": "dft", "energy_above_hull_meV_per_atom": 41, "magnetic_order": "none"}, "notes_on_the_results": {"notes": ["The gap of these bands, 0.37 eV, is well under HSE06's with spin–orbit coupling, 0.97, so a light band's mass is probably too light.", "The remaining notes are on the crystal's structure and ground state.", "In r²SCAN, a gap as narrow as this crystal's is often half the real one, or less."], "on_the_method": {"known_error": "We have no test on bands as narrow as its holes', whose masses depend strongly on the functional, and whose real carriers often hop as small polarons."}}, "run_times": {"this_property": ["r²SCAN single point with band energies, 3 runs (10 atoms, 162 k-points): from 19 s (bands at 48 k-points) to 27 s (bands at 79 k-points) on 4 vCPUs (Intel Xeon), summing to 69 s.", "r²SCAN single point with band energies, 3 runs (10 atoms, 162 k-points): from 8 s (bands at 320 k-points) to 17 s (bands at 289 k-points) on 16 vCPUs, summing to 37 s.", "BoltzTraP2, band interpolation and Boltzmann transport (10 atoms, 5 bands, 448 irreducible k-points): 33 s on 4 vCPUs (Intel Xeon).", "Together these used 17 vCPU-minutes."]}}